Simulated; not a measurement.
{"material": "amorphous Si₄₁C₂₅B₂₃H₁₁ at 2.275 g/cm³", "nominal_atomic_percent": {"B": 23.0, "C": 25.0, "H": 11.0, "Si": 41.0}, "how_its_cells_were_made": "Learned potentials (NEPs) cooled 6 melts of about 108 atoms (starting temperature 2900 to 3400 K) at 6.2 to 30 K/ps, at the stated density. Of several coolings of each, the amorphous one of lowest energy was annealed by the learned potential PET-MAD. The amorphous ones were 2 from NEP89 and 4 from the NEP fitted to PBEsol. VASP, in r²SCAN+rVV10 without spin, then relaxed each glass's atoms at 0 K. Springs hindered gas molecules from forming while it was hot. The density is an input. So fast a quench leaves far more dangling bonds than a real film has, and the composition may really crystallise or unmix.", "cell": "Number 6 of 6. One cell's values scatter about the glass's.", "atoms_in_the_cell": {"B": 26, "C": 28, "H": 12, "Si": 45}, "structure": {"method": "A learned potential's quench, last relaxed in r²SCAN+rVV10 by our DFT code.", "cubic_cell_side_angstrom": 11.139, "positions_angstrom": {"B": [[0.81, 0.74, 2.86], [5.71, 6.53, 9.64], [9.42, 2.93, 0.18], [3.9, 6.81, 7.54], [2.95, 4.55, 1.93], [6.96, 6.81, 0.95], [9.25, 2.76, 1.82], [7.83, 4.46, 0.43], [5.81, 8.5, 8.74], [3.37, 9.68, 2.6], [0.4, 1.67, 10.3], [5.0, 4.36, 9.06], [7.1, 9.35, 4.24], [8.89, 5.96, 5.23], [8.75, 2.51, 9.62], [7.92, 4.07, 6.62], [8.67, 5.35, 2.58], [11.0, 3.84, 9.11], [1.63, 7.44, 8.6], [7.66, 3.06, 10.84], [2.44, 5.0, 4.5], [4.38, 6.53, 4.98], [5.85, 9.69, 10.05], [2.23, 8.62, 9.57], [10.96, 7.92, 4.07], [6.84, 0.34, 1.52]], "C": [[4.11, 4.42, 10.35], [4.22, 3.43, 8.07], [5.69, 6.85, 0.01], [0.05, 7.85, 5.63], [7.31, 8.19, 1.62], [4.27, 8.61, 1.98], [5.47, 3.16, 5.07], [7.83, 5.58, 1.3], [5.34, 6.7, 3.75], [2.43, 4.18, 5.85], [2.19, 4.13, 3.19], [6.27, 5.33, 8.78], [1.89, 1.83, 9.83], [3.51, 7.78, 10.0], [2.84, 6.0, 1.38], [10.47, 2.84, 10.21], [4.76, 6.07, 6.43], [2.84, 6.57, 4.45], [10.35, 8.95, 3.03], [8.53, 6.39, 3.76], [7.61, 5.4, 5.91], [9.47, 3.96, 2.81], [6.91, 8.1, 7.61], [1.24, 4.5, 8.85], [6.19, 3.85, 3.86], [2.34, 6.88, 7.35], [4.56, 7.46, 8.84], [1.75, 10.04, 9.81]], "H": [[3.27, 9.68, 3.81], [0.24, 6.92, 3.53], [10.5, 4.3, 2.63], [5.5, 3.93, 3.0], [7.01, 3.2, 3.52], [2.17, 3.07, 3.41], [3.98, 1.77, 3.17], [0.08, 5.86, 1.69], [5.08, 9.56, 6.29], [9.44, 3.67, 3.86], [0.47, 1.85, 2.54], [1.14, 4.44, 3.02]], "Si": [[9.01, 9.9, 10.03], [10.56, 6.14, 6.35], [1.27, 1.35, 8.06], [1.48, 5.21, 7.11], [4.75, 8.53, 0.13], [4.27, 4.18, 6.32], [6.7, 2.48, 6.4], [5.09, 0.41, 9.91], [7.27, 9.75, 0.47], [2.36, 10.03, 5.95], [6.47, 6.26, 7.12], [3.87, 6.18, 10.99], [1.05, 6.67, 0.92], [5.02, 1.71, 7.92], [9.65, 6.17, 8.7], [10.18, 1.3, 7.46], [6.58, 9.39, 6.2], [6.51, 11.08, 3.43], [8.48, 8.23, 3.13], [9.78, 11.05, 5.64], [2.73, 3.48, 9.33], [0.62, 6.14, 9.74], [6.1, 1.84, 0.39], [8.42, 0.68, 8.83], [9.46, 3.55, 7.77], [6.8, 5.61, 4.18], [7.64, 0.34, 6.62], [5.9, 8.34, 2.94], [3.78, 0.71, 6.16], [1.22, 10.13, 7.98], [8.72, 8.31, 8.31], [1.14, 0.61, 4.79], [3.67, 6.96, 2.78], [4.89, 1.49, 4.33], [1.96, 7.7, 5.69], [0.44, 9.01, 1.47], [2.78, 0.31, 10.56], [2.09, 10.88, 1.72], [8.6, 0.92, 2.19], [10.25, 10.83, 3.29], [4.33, 3.46, 0.76], [2.02, 2.32, 6.08], [0.08, 10.56, 10.68], [10.46, 9.14, 6.86], [7.86, 4.62, 9.4]]}}, "density": {"method": "It's an input.", "g_per_cm3": 2.28}, "pressure": {"method": "The static pressure at that density, in r²SCAN+rVV10 by our DFT code.", "known_error": "It was within 1.5 GPa of VASP's in 19 films. It depends on the quench, and isn't a prediction of a deposited film's stress.", "gpa": -2.2}, "thermal_conductivity": {"method": "Calculated by the harmonic theory of Allen and Feldman, in r²SCAN+rVV10 without spin, by our plane-wave PAW DFT code. That relaxed the cell's atoms again at its volume, to 0.003 eV/Å, and found its force constants by perturbation theory, at 500 eV and the k-point (¼, ¼, ¼). They were interpolated to 4×4×4 wavevectors. The long-ranged forces of the Born charges are left out in this cell, where the filled and empty levels at that k-point, which may be a defect's, lie within 0.5 eV, and the levels there are smeared by 0.05 eV. A mode's diffusivity sums its couplings to the others by the heat flux, and we gave that sum's delta function a Gaussian's standard deviation of 1.5 meV, which is four spacings of the lower half of the modes. The modes have Bose–Einstein statistics, and the structure is frozen at every temperature. Anharmonicity, the long free paths of sound waves, any electrons' heat and a film's interfaces are left out.", "known_error": "It failed its check, and can read far too low. For 17 films of silicon nitride, silicon and carbon at room temperature, it gave a median 0.7 of the measured value, and 0.4 to 1.0 for eight in ten. It told them apart no better than one constant does. Hydrogenated silicon came out at a third of the measured value, and a bulk diamond-like carbon at under a tenth. Three carbon films read 0.8 to 1.5 at room temperature, and 0.4 to 0.9 at 100 K.", "cautions": ["Some of these results are doubtful; see the notes after them."], "at_300_k_w_per_m_k": 0.836, "along_x_y_and_z_at_300_k_w_per_m_k": [0.781, 0.866, 0.862], "by_temperature_w_per_m_k": {"100 K": 0.395, "150 K": 0.578, "200 K": 0.7, "250 K": 0.781, "300 K": 0.836, "400 K": 0.903, "500 K": 0.939, "600 K": 0.961}, "notes_on_the_results": {"cautions": ["In this cell, halving or doubling the Gaussian changes the value at 100 K by 15%."]}}, "run_times": ["r²SCAN+rVV10 relaxation, perturbation theory and Allen–Feldman sums in our DFT code (111 atoms): 529 s on 16 vCPUs (AMD EPYC)."]}